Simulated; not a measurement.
{"formula": "C3H3InO6", "space_group": "P6_3", "property": "doping limits", "method": {"name": "r²SCAN+rVV10 supercells of the charged native defects, at one k-point, corrected for their size, and set against HSE06's band edges", "program": "VASP 6.6.1, with our DFT code for the band edges and the permittivity, and pydefect 0.10.1 for the correction", "known_error": "Where two crystals' limits differed by 0.75 eV or more, the one with the lower value had reached the higher measured carrier density in 26 of 26 p-type pairs, mostly against three oxides, and 36 of 47 n-type ones, and in wide gaps the limits can be too hopeful by 0.7 eV or more."}, "notes": ["A limit is the Fermi level at which the first of these native defects costs nothing, and says nothing of whether a dopant dissolves or is shallow.", "The remaining notes are on the crystal's structure and ground state.", "The gap in r²SCAN+rVV10 is typically 20 to 30% too narrow, by our tests."], "caution": "Some of these results are doubtful; see the notes after them.", "structure": {"cell": {"a": 12.521, "c": 6.734}, "sites": [["In", "6c", 0.0199, 0.3458, 0], ["H", "6c", -0.0148, 0.1419, 0.6744], ["H", "6c", 0.2039, 0.6971, 0.788], ["H", "6c", 0.2197, 0.5382, 0.268], ["C", "6c", 0.0802, 0.2182, 0.6601], ["C", "6c", 0.1251, 0.6066, 0.8239], ["C", "6c", 0.2243, 0.7639, 0.2827], ["O", "6c", 0.0196, 0.5775, 0.7601], ["O", "6c", 0.0477, 0.8485, 0.5531], ["O", "6c", 0.1124, 0.3187, 0.7478], ["O", "6c", 0.1469, 0.5374, 0.9313], ["O", "6c", 0.1555, 0.6815, 0.4043], ["O", "6c", 0.1736, 0.3647, 0.1812]], "relaxed_in": "r²SCAN+rVV10", "starting_structure": "a measured one from the Crystallography Open Database"}, "values": {"host_band_gap_eV": 6.8, "p_type_limit_above_valence_band_eV": 2.15, "n_type_limit_below_conduction_band_eV": null, "growth_for_these_limits": "the one that needs the least gas", "are_only_lower_bounds": true}, "ground_state": {"method": "r²SCAN+rVV10", "program": "our DFT code", "energy_above_hull_meV_per_atom": 130, "magnetic_order": "none"}, "notes_on_the_results": {"notes": ["The limits are from vacancies of In, H, C and O; the vacancy of a whole HCO₂ ion; interstitial In, H, C and O; the antisites O on H, O on C, O on In, H on O, C on O, C on H, In on O, H on C and H on In. Of the sites of O, only three were calculated. Net charges are in brackets, with any spin. With its electrons paired, each is taken at its usual charges, or, if it has none, at growing charges of both signs, up to one that is too great for it, and beyond 4 only as far as its ions' full charges lead. Unpaired electrons are tried where one of those states has a level for them. A listed state needn't be the defect's stable one anywhere in the gap, and at a high charge may include carriers that the host traps beside it. No molecular ion was calculated as an interstitial. The supercell has 156 atoms, and its images lie 12.5 Å apart. There, at one mean-value k-point, away from Γ, VASP relaxed 148 defect structures with PBEsol, and then, with r²SCAN+rVV10, each defect's best at each charge that it held. A relaxation stops, often at its first step in the second functional, once it is predicted to gain under 4 meV more in the first or 8 meV in the second, and that gain is counted. One that runs out of steps may have up to 50 meV left. The size correction (after Kumagai and Oba) uses a static permittivity of 4.6 to 5.0 by axis.", "Aligned by the mean electrostatic potential, HSE06's valence-band top lies 0.78 eV below r²SCAN+rVV10's, and its conduction-band bottom 0.57 eV above r²SCAN+rVV10's, whose gap is 5.46 eV with the supercell's settings. The chemical potentials are bounded by the crystal's competing phases, calculated in our DFT code with r²SCAN+rVV10 at 0 K, and by H₂ and O₂ at 1000 K and 1 bar, with free energies from CODATA and the NIST-JANAF tables. Any lower form of its own formula is ignored. These energies put the crystal 130 meV per atom above its competing phases of other formulas, so it is taken as level with them, which narrows the chemical potentials' range or fixes them. No growth is in equilibrium with so unstable a crystal. Its own atoms' chemical potentials are on average 0.13 eV higher than those that are used, and one element's may be many times that, which could shift a limit either way.", "p-type limit: 2.15 eV, counted from the valence-band top into the gap. With the Fermi level there, interstitial H (+) costs nothing. This is with chemical potentials, counted from the elements at 0 K, of −1.72 eV for In, −0.64 eV for H, 0.00 eV for C and −2.08 eV for O, in equilibrium with elemental C, solid CO₂ from the Materials Project, solid In(OH)₃ from the Materials Project and solid InO(OH) from the Materials Project. By these energies the crystal can't form from H₂ and O₂ at 1000 K and 1 bar (−0.71 eV for H and −1.10 eV for O), so the growth that needs the least of those gases is taken, whether or not it is the best. For p-type doping it is usually the worst.", "In that growth, with the Fermi level at the valence-band top, the formation energies, in the order in which the donors would pin it, are −2.15 eV for interstitial H (+), −2.14 eV for the HCO₂ vacancy (+), −2.51 eV for the O vacancy (2+), −0.91 eV for H on O (+), −1.63 eV for interstitial In (2+, spin 1/2), −0.75 eV for interstitial In (+), −0.09 eV for interstitial C (2+), 0.34 eV for In on O (2+, spin 1/2), 0.30 eV for the O vacancy (+, spin 1/2), 1.23 eV for C on H (+), 1.49 eV for In on O (+), 1.49 eV for O on H (+), 1.67 eV for interstitial C (+, spin 1/2), 3.48 eV for O on C (2+), 3.53 eV for O on C (+, spin 1/2) and 10.84 eV for O on In (+). For interstitial In (3+), a lower form of O on H (+), a lower form of O on In (+), O on In (3+), C on O (2+), a lower form of C on H (+), In on O (3+) and In on O (5+) there is only a rough estimate from PBEsol, by which each would pin the Fermi level later. Interstitial H (+) has 1 O at 1.04 Å, and one H atom has moved 0.9 Å towards it.", "n-type limit: not settled, since the atoms didn't settle around one form of O on H (−), which might pin first. The structures that did settle put it at 2.90 eV or more, counted from the conduction-band bottom into the gap. With the Fermi level at that value, O on H (−) costs nothing. This is in the same growth.", "In that growth, with the Fermi level at the conduction-band bottom, the formation energies, in the order in which the acceptors would pin it, are −2.90 eV for O on H (−), −2.21 eV for H on C (−), −1.47 eV for the H vacancy (−), −2.41 eV for the C vacancy (2−), −1.20 eV for interstitial H (−), −0.39 eV for C on O (2−), 0.13 eV for the C vacancy (−, spin 1/2), 2.02 eV for In on O (2−, spin 1/2), 1.72 eV for C on O (−, spin 1/2) and 3.36 eV for In on O (−). For the In vacancy (3−), interstitial O (2−), O on H (3−), O on C (2−), O on C (4−), O on In (−), O on In (3−), O on In (5−), H on In (2−), C on O (4−) and In on O (3−) there is only a rough estimate from PBEsol, by which each would pin the Fermi level later. O on H (−) has 1 C at 1.26 Å, where H had 1 C at 1.10 Å, and lies 0.7 Å off the site, and one O atom has moved 0.8 Å away from the defect's site.", "HSE06 often falls short in a gap this wide. DD-RSH-CAM, a hybrid whose exact exchange follows the crystal's screening in r²SCAN, puts the band edges 9.9 eV apart, by our DFT code and without spin–orbit coupling. In oxides that is often 0.5 eV or more too wide. With its edges in place of HSE06's, the same defects would give a p-type limit of 4.14 eV. That can't be trusted across so large a difference, but the limits from HSE06 are probably too hopeful.", "O on H (3+), O on H (2+), O on C (4+), O on C (3+), C on O (4+) and C on O (3+) are left out, since each doesn't hold that charge here, and takes electrons from the valence band or from distant atoms. Whether a defect holds a charge was tested only in PBEsol or r²SCAN, so a state that is left out might be held with the Fermi level between r²SCAN's band edge and HSE06's. One of the runs for O on In (5−) gave no usable energy, so a cheaper form may have been missed.", "A separate study of the H vacancy found a state at a charge of +1 that isn't counted here. In the same growth it would put the p-type limit at 2.36 eV, so the one that is given may be too hopeful."]}, "run_times": {"this_property": ["Our DFT code, r²SCAN single point, 2 runs (78 atoms): 17 s (16 k-points) and 25 s (54 k-points) on 16 vCPUs.", "Our DFT code, r²SCAN single point with band energies, 3 runs (78 atoms): from 13 s (16 k-points, bands at 3 k-points) to 29 s (16 k-points, bands at 28 k-points) on 16 vCPUs (AMD EPYC), summing to 61 s.", "Our DFT code, HSE06 single point (78 atoms, 12 k-points): 3.9 min on 32 vCPUs (Intel Xeon).", "Our DFT code, r²SCAN DFPT Γ-point phonons, permittivity and Born charges with their ground state (78 atoms, 16 k-points, further k-points of its own for the field's response): 7.1 min on 16 vCPUs (AMD EPYC).", "pydefect, finite-size charge corrections, 173 runs: 2 to 4 s each on 4 vCPUs, summing to 6.7 min.", "Our DFT code, r²SCAN DFPT permittivity and Born charges with their ground state (78 atoms, 16 k-points, further k-points of its own for the field's response): 44 s on 16 vCPUs (Intel Xeon).", "Our DFT code, RPA@r²SCAN dielectric matrix at one q-point with its ground state (78 atoms, 2 k-points, 3,814 empty bands, 100 eV screening cutoff): 13 min on 16 vCPUs (Intel Xeon).", "Our DFT code, DD-RSH-CAM single point (78 atoms, 12 k-points): 4.2 min on 32 vCPUs (Intel Xeon).", "Its runs, timed or not, include those on the perfect crystal, and any on an element, but not those behind its hull of competing phases."]}}